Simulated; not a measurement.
{"formula": "BiOF", "space_group": "P4/nmm", "property": "lattice thermal conductivity", "of": {"temperature_K": 600}, "method": {"name": "the phonons' Boltzmann equation with three-phonon, four-phonon and isotope scattering, and wave-like tunnelling between branches, on forces from r²SCAN", "program": "The DFT code, phono3py 4.13 and FourPhonon 1.3, with our own scripts for the force constants", "known_error": "In our tests near 300 K, some in PBEsol, crystals that were too anharmonic for this method or had imaginary modes came out at 0.3 to 4 times the measured value."}, "notes": ["The crystal is taken as perfectly ordered, and any mixing of its elements on one kind of site, as in a solid solution, would usually lower the conductivity, and greatly if their masses differ widely.", "Wavevectors q are in the reciprocal axes of the conventional cell.", "The vibrations are calculated without spin–orbit coupling, which can shift them with such heavy atoms.", "The remaining notes are on the crystal's structure and ground state.", "A crystal with this formula and space group has been made, but this one began from another, predicted structure, and needn't have the same arrangement of atoms.", "With spin–orbit coupling a gap in r²SCAN is usually too narrow, so it needn't be nearer the real one than the gap without."], "caution": "Some of these results are doubtful; see the notes after them.", "structure": {"origin_choice": 2, "cell": {"a": 3.979, "c": 5.764}, "sites": [["Bi", "2c", 0.25, 0.25, 0.2152], ["O", "2a", 0.75, 0.25, 0], ["F", "2b", 0.75, 0.25, 0.5]], "relaxed_in": "r²SCAN", "starting_structure": "a calculated one from the Open Quantum Materials Database"}, "values": {"conductivity_W_per_m_K": null}, "ground_state": {"method": "r²SCAN", "program": "dft", "energy_above_hull_meV_per_atom": 23, "magnetic_order": "none"}, "notes_on_the_results": {"notes": ["The conductivity isn't settled, since at 600 K the calculated widths of its phonons are on average 39.1% of their frequencies, counting none as over 100%, and we trust this perturbation theory only up to 8%. Without four-phonon scattering, whose calculated rates are unsure once they are so high, the mean width would be 22.3%. The fitted force constants give no imaginary phonon.", "The solution itself came to 1.15 W/(m K), as a mean over directions. That and the figures below may be far off, and count as no values. In our tests, crystals that were too anharmonic mostly came out at 0.4 to 0.9 times their measured conductivities, but CuI at 4 times. The force constants were fitted to the forces in 108 randomly displaced supercells, with Born charges found by perturbation theory with r²SCAN.", "By direction, the solution came to 1.28 W/(m K) in the plane of a and b, and 0.87 along c.", "The heat capacity is 2.65 MJ/(m³ K). In displacements as large as classical thermal motion's, the cubic forces are 25% of the harmonic ones. The strongest bonds set that figure, which says little of a loosely held atom. Over all the modes, most of which carry little heat, the phonons' widths are on average 39.1% of their frequencies, and would be 22.3% without four-phonon scattering. Four-phonon collisions make 37% of the scattering of those that carry the heat.", "Half of the heat is carried by phonons below 81 cm⁻¹, and nine tenths below 346, in a spectrum that reaches 528. Half is carried by free paths of over 0.37 nm, in modes that hold 4.9% of the heat capacity. Half is carried by phonons that are faster than 2.3 km/s, and half by those that live longer than 0.17 ps. These medians follow whichever modes still carry the heat, so more scattering can raise them.", "By frequency, in steps of 50 cm⁻¹ from zero, the shares of the heat are 41, 14, 10, 6, 4, 7, 9, 3 and 3%, with 3% above 450. By branch, counted from the lowest at each wavevector, the first 6 carry 17, 18, 12, 7, 4 and 3%, and the other 12 together 39%.", "These are the 8 modes with the largest shares of the heat on this mesh of 2,025 wavevectors, each with its number of equivalent wavevectors, its frequency, speed and lifetime, and their joint share: branch 2 at q = (1/15, 0, 0), ×4, 15 cm⁻¹, 2.6 km/s, 17 ps, 3.8%; branch 3 at q = (1/15, 0, 0), ×4, 25 cm⁻¹, 4.4 km/s, 5.6 ps, 3.5%; branch 1 at q = (1/15, 0, 1/9), ×8, 20 cm⁻¹, 2.3 km/s, 7.5 ps, 2.4%; branch 1 at q = (1/15, 0, 0), ×4, 11 cm⁻¹, 2.0 km/s, 17 ps, 2.1%; branch 2 at q = (1/15, 0, 1/9), ×8, 20 cm⁻¹, 2.2 km/s, 6.5 ps, 2.0%; branch 3 at q = (1/15, 0, 1/9), ×8, 36 cm⁻¹, 4.1 km/s, 1.6 ps, 1.6%; branch 3 at q = (1/15, 1/15, 0), ×4, 38 cm⁻¹, 4.7 km/s, 2.0 ps, 1.3%; branch 1 at q = (1/15, 1/15, 1/9), ×8, 20 cm⁻¹, 2.0 km/s, 5.8 ps, 1.2%. The modes nearest Γ also stand for the longer waves that the mesh misses, so their shares, and those of the lowest frequencies, depend on the mesh. The four-phonon rates are sampled at random, so the lifetime and share of a mode that is scattered mostly that way can be far off.", "It would be 28% higher without four-phonon scattering, the same with one isotope of each element, and the same by relaxation times, which treat every collision as resisting the flow. Tunnelling between modes gives 58% of it, or 0.67 W/(m K), which is left out of the shares of the heat above. Our own correction for the longest sound waves, which phono3py's mesh samples poorly, gives 4% of the conductivity. In grains of 100 nm, whose walls scatter every phonon, it is 1.12 W/(m K), or 97% as much. That includes 0.67 W/(m K) of tunnelling, which was calculated again with the walls' scattering added to the modes' widths. Of the heat in those grains, tunnelling aside, half is carried below 93 cm⁻¹ and nine tenths below 349, and the lowest three branches carry 44%. With tunnelling, the conductivity within such a grain is 1.25 W/(m K) along a, 1.25 along b and 0.85 along c. Tunnelling isn't calculated again for the mean values without four-phonon scattering and with one isotope of each element, but is held at 0.67 W/(m K).", "By the fitted force constants, the lowest optical mode at Γ is 64 cm⁻¹, moving the atoms mostly perpendicular to c, with 98% of its kinetic energy on Bi; and the lowest mode of the waves that double the cell, at Z, is 39 cm⁻¹, moving the atoms mostly perpendicular to c, with 95% of its kinetic energy on Bi. Under 40 cm⁻¹ the fit can be off by tens of cm⁻¹, and can hide a weak instability. A mode can be low because its atoms are heavy, so these shares needn't show which atom is held most loosely.", "At 600 K its phonons are strongly damped. Heat then also shifts their frequencies, which is left out, and can change the value by a third or more.", "A separate calculation of its harmonic spectrum, by frozen waves, found no imaginary mode at its own wavevectors.", "The remaining notes are on the crystal's structure and ground state.", "The crystal lies 23 meV per atom above another structure of this formula, one built by analogy with a form of ScOF, in space group Pbcm.", "Without spin–orbit coupling, a wide gap in r²SCAN of an oxide of Bi is typically within about 10% of the measured edge of absorption."]}, "run_times": {"this_property": ["Drawing of randomly displaced supercells: 1 s on 4 vCPUs (AMD EPYC).", "r²SCAN single point, 112 runs: from 8 s (18 atoms, 12 k-points) to 42 s (30 atoms, 18 k-points) on 4 vCPUs (Intel Xeon), summing to 36 min.", "r²SCAN DFPT permittivity and Born charges with their ground state (6 atoms, 96 k-points, further k-points of its own for the field's response): 15 s on 4 vCPUs (Intel Xeon).", "phono3py and FourPhonon, phonon Boltzmann transport with three-phonon scattering and randomly sampled four-phonon processes, after a fit of force constants to given forces (6 atoms, 2,025 three-phonon q-points): 5.6 min on 16 vCPUs (AMD EPYC).", "Together these used 3.9 vCPU-hours."]}}